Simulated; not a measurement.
{"property": "core-level binding energies and their shifts (XPS)", "surface": "α-cristobalite SiO₂(101) with 4.9 single silanols per nm²", "species": "ZrCp(NMe2)3 ((cyclopentadienyl)tris(dimethylamido)zirconium), after a reaction on the surface. It has become C11H24N3Zr (with H from the slab, bonded to the surface's O). Within the slab 1 O–H bond opened.", "structure_from": "r²SCAN+rVV10 in our DFT code relaxed it, after a search with a learned potential. That search was for the whole adsorbate and met this product on the way, so other products may lie lower, and the barrier to it wasn't calculated. In that functional it lies at -2.36 eV from the clean slab and the free adsorbate.", "series": ["Core levels of the products of the adsorption of compounds of Zr on α-cristobalite SiO₂(101) with 4.9 single silanols per nm², changing the ligands", "Core levels of the products of the adsorption of the compounds MCp(NMe2)3 on α-cristobalite SiO₂(101) with 4.9 single silanols per nm², changing the central atom M", "Core levels of the products of the adsorption of ZrCp(NMe2)3 on hydroxylated crystalline oxides, changing the oxide", "Core levels of the products of the adsorption of ZrCp(NMe2)3 on hydroxylated SiO₂, changing its form and face", "Core levels of the products of the adsorption of ZrCp(NMe2)3 on the metals, nitrides and oxides that meet in selective deposition, changing the surface", "Core levels of the products of the adsorption of ZrCp(NMe2)3 on α-cristobalite SiO₂(101), changing how the surface is ended"], "slab": "The slab was cut from the bulk crystal, with two sheets of tetrahedra. Its lowest layers are held at the bulk's places, and their cut bonds are capped with H. Its top was annealed with the learned potential PET-MAD-S 1.6, and r²SCAN+rVV10 then chose among several forms. Here its cell has 64 O, 32 Si, 39 H, Zr, 11 C and 3 N in all, on 1.63 nm², which makes 0.61 of the added species per nm².", "definition": "A binding energy is the energy that takes one electron out of that atom's core shell, with the other electrons relaxed and the nuclei held, as in the main line of an X-ray photoelectron spectrum (XPS). It counts from the clean face's vacuum level, with the substrate's own lines held where they are on the clean face, as spectra are aligned in practice. A measured spectrum counts from the sample's Fermi level, and so lies several eV lower, so it's the distances between the lines here, the substrate's included, that compare with one. A shift is this line less the other, so that a positive one is a higher binding energy. Its initial-state part is the change in the depth of the shell's Kohn–Sham level without a hole, and its final-state part is the rest, which is negative where the hole is better screened. Satellites, multiplets and vibrations are left out.", "method": "Plane-wave PAW DFT in VASP 6.6.1, in r²SCAN, HSE06 and PBEsol, all on that one structure, with a cutoff of 450 eV, real-space projectors, Gaussian smearing of 0.05 eV, the Γ point, and the Coulomb kernel cut off across the vacuum. The PAW files are O, Si_GW, H, Zr_sv, C and N_GW. Each energy is the difference of two self-consistent total energies, with and without the hole (ΔSCF). The hole is spherical and has no spin, and the rest of the core is frozen. The runs have no spin. The electron leaves the slab. Our own classical correction turns the thin slab, with a hole in every cell, into a thick solid with one hole. It treats the hole as a charge in a layered dielectric (after Komsa and Pasquarello, Phys. Rev. Lett. 110, 095505, 2013), whose permittivity is the slab's own answer to a field in r²SCAN. With a hole the bands' fillings are held, with few or no empty bands, so VASP's warnings of too few bands and of their order are expected. The energy is minimised until a step gains under 3 meV, or for at most 16 steps (twice, if those still gain over 30), in PBEsol from the ground state's orbitals, and then in each other functional from the last one's. That aims at the state which grows out of the ground state, though where the hole pulls an empty level down, electrons can drift into it. Charges are Bader's, from critic2, and count the hole's own. They're only a rough guide to a shift, since a hole makes its atom's basin swell, and the border between two atoms of one element moves easily. So a species' gain of Bader electrons overstates what the hole draws from the slab, most of all where its atom is bonded to the surface. A bond here is a distance within about 0.4 Å of the sum of two covalent radii.", "scale": "The calculation gives only differences, so each functional is made to match one measured line of each element, which no shift depends on: Zr 3d5/2 at 178.8 eV from the Fermi level in zirconium (as given by the X-Ray Data Booklet), with HSE06 made to match r²SCAN on ZrCl4 gas instead; N 1s at 405.52 eV in NH3 gas (as given by Jana and Herbert, 2023); C 1s at 290.84 eV in CH4 gas (as given by Wang and Chong, 2025); O 1s at 539.9 eV in H2O gas (as given by Ozaki et al., 2016); Si 2p3/2 at 107.1 eV in SiH4 gas (our estimate from the 107.3 eV that Ozaki et al., 2016 give for Si 2p, which we take for the doublet's centre). ", "known_errors": "Our lab check was on OH, water and small molecules on oxides, half of them on TiO₂. r²SCAN missed 14 measured shifts between two lines of one element in one sample by 0.30 eV on average, or 11% of their mean size (HSE06 by 0.31 eV and PBEsol by 0.29 eV), and by 1.1 at most, and had the right sign in 14 of the 14 of 0.2 eV or more. It missed 4 distances between lines of unlike elements by 0.34 eV on average, or 0.16% (HSE06 by 0.26 eV and PBEsol by 0.53 eV), and by 0.5 at most. That met our own marks. It had no case like this one, with such a species on this sort of substrate, so these values' errors may be larger. A transition metal's own line in a compound is less sure: r²SCAN missed 6 measured shifts of Ti, Cr, Fe and Co between gases by 0.45 eV on average, or 18% (HSE06 by 0.30 eV). The scale of Zr is set in a metallic crystal, and carries over to other materials less well. On such scales r²SCAN's binding energies of gases were off from measurements by -0.1 to +0.1 eV for Sn, -1.2 to -0.3 eV for Ti, -1.1 to -0.3 eV for Cr, +0.3 to +0.4 eV for Fe and +0.2 to +0.9 eV for Co (at most 0.3%), and no other element was tested. A distance between such a line and another element's has that error too, and shifts between like compounds should be surer. On the molecules by which we chose the PAW files, r²SCAN's shifts differed on average from those of all-electron PySCF, whose whole core relaxes, by 0.05 eV for Zr (2%; 4 molecules; 0.05 eV in the final-state part alone), 0.04 eV for N (1%; 8 molecules; 0.02 eV in the final-state part alone), 0.05 eV for C (1%; 10 molecules; 0.03 eV in the final-state part alone), 0.03 eV for O (2%; 8 molecules; 0.05 eV in the final-state part alone) and 0.18 eV for Si (7%; 6 molecules; 0.11 eV in the final-state part alone). In tests on a few insulators and semiconductors, a line moved by 0.03 eV on average and 0.16 at most with the holes twice as far apart, at the same coverage (21 holes, in PBEsol); by 0.03 eV on average and 0.10 at most with a thicker slab (9 holes, in PBEsol); by 0.01 eV on average and 0.08 at most with a finer k-mesh (15 holes, in PBEsol); by 0.03 eV on average and 0.13 at most with a cutoff of 600 eV and exact projectors (9 holes, in r²SCAN). Between our thin slabs of one compound, the distance of the substrate's own lines from each other varies by up to about 0.4 eV (0.7 in SrTiO₃). No shift of a surface species from a free molecule was checked against measurements, and such a one also has the error of the face's vacuum level. The lines are for this coverage, and include the field of the species in the other cells. In three PBEsol tests outside metals, a quarter of the coverage moved a line by 0.14 to 0.37 eV, or 14 to 27% of the species' change to the vacuum level. A line also depends on its structure: bonds 0.02 Å shorter moved one molecule's Hf 4f by 0.22 eV.", "substrate": {"about": "Its own lines are of a hole on one atom near the clean slab's middle, which is only 4 Å under its outermost atoms, moved by their initial-state shifts to the mean of that element's atoms there.", "binding_energy_eV": {"Si 2p3/2": {"r²SCAN": 108.64, "HSE06": 108.69, "PBEsol": 108.4}, "O 1s": {"r²SCAN": 537.97, "HSE06": 537.95, "PBEsol": 537.94}}, "electronic_permittivity_in_the_slab's_middle_in_r²SCAN": 2.2, "change_of_the_vacuum_level_from_the_clean_face's_in_r²SCAN_eV": -0.84}, "lines": [{"line": "Zr 3d5/2", "atom": "Zr1", "which_is": "Zr in C11H24N3Zr, bonded to 3 N and 5 C, and to O of the surface", "atoms_like_it_with_itself": 1, "bond_lengths_ang": {"N": [2.06, 2.19, 2.5], "C": [2.51, 2.52, 2.53, 2.55, 2.55], "surface O": [2.06]}, "height_over_the_clean_face's_outermost_heavy_atom_ang": 2.1, "binding_energy_eV": {"r²SCAN": 186.46, "HSE06": 186.41, "PBEsol": 186.14}, "shifts": [{"from": "free ZrCp(NMe2)3's Zr bonded to 3 N and 5 C", "eV": {"r²SCAN": 1.0, "HSE06": 1.01, "PBEsol": 0.95}, "initial-state_part_in_r²SCAN_eV": 1.49, "final-state_part_in_r²SCAN_eV": -0.49}], "in_r²SCAN": {"bader_charge_without_and_with_the_hole_e": [2.37, 2.27], "species'_gain_of_bader_electrons_with_the_hole": 0.18, "correction_for_the_hole's_images_already_included_eV": 2.31}}, {"line": "N 1s", "atom": "N2", "which_is": "N in C11H24N3Zr, bonded to H, 2 C and Zr", "atoms_like_it_with_itself": 1, "bond_lengths_ang": {"H": [1.02], "C": [1.47, 1.48], "Zr": [2.5]}, "hydrogen_bonds": ["donated to O, 2.22 Å from the H"], "height_over_the_clean_face's_outermost_heavy_atom_ang": 1.6, "binding_energy_eV": {"r²SCAN": 405.36, "HSE06": 405.43, "PBEsol": 405.39}, "shifts": [{"from": "free ZrCp(NMe2)3's N bonded to 2 C and Zr (the mean of 3 such atoms, at 402.79 eV in r²SCAN, which lie from 402.59 to 402.92)", "eV": {"r²SCAN": 2.57, "HSE06": 2.62, "PBEsol": 2.4}, "initial-state_part_in_r²SCAN_eV": 2.46, "final-state_part_in_r²SCAN_eV": 0.11}], "in_r²SCAN": {"bader_charge_without_and_with_the_hole_e": [-1.2, -1.19], "species'_gain_of_bader_electrons_with_the_hole": 0.07, "correction_for_the_hole's_images_already_included_eV": 2.25}}, {"line": "C 1s", "atom": "C3", "which_is": "C in C11H24N3Zr, bonded to 3 H and N", "atoms_like_it_with_itself": 6, "bond_lengths_ang": {"H": [1.09, 1.09, 1.09], "N": [1.48]}, "height_over_the_clean_face's_outermost_heavy_atom_ang": 1.0, "binding_energy_eV": {"r²SCAN": 291.1, "HSE06": 291.13, "PBEsol": 291.01}, "shifts": [{"from": "free ZrCp(NMe2)3's C bonded to 3 H and N", "eV": {"r²SCAN": 0.29, "HSE06": 0.32, "PBEsol": 0.21}, "initial-state_part_in_r²SCAN_eV": 0.9, "final-state_part_in_r²SCAN_eV": -0.61}], "in_r²SCAN": {"bader_charge_without_and_with_the_hole_e": [0.35, -0.79], "species'_gain_of_bader_electrons_with_the_hole": 0.06, "range_of_the_like_atoms'_initial-state_shifts_from_this_one_eV": [-0.32, 0.35], "correction_for_the_hole's_images_already_included_eV": 2.21}}, {"line": "N 1s", "atom": "N4", "which_is": "N in C11H24N3Zr, bonded to 2 C and Zr", "atoms_like_it_with_itself": 2, "bond_lengths_ang": {"C": [1.45, 1.46], "Zr": [2.19]}, "hydrogen_bonds": ["accepted from O, 1.69 Å from the H"], "height_over_the_clean_face's_outermost_heavy_atom_ang": 1.8, "binding_energy_eV": {"r²SCAN": 403.05, "HSE06": 403.09, "PBEsol": 403.23}, "shifts": [{"from": "free ZrCp(NMe2)3's N bonded to 2 C and Zr (the mean of 3 such atoms, at 402.79 eV in r²SCAN, which lie from 402.59 to 402.92)", "eV": {"r²SCAN": 0.26, "HSE06": 0.28, "PBEsol": 0.24}, "initial-state_part_in_r²SCAN_eV": 0.81, "final-state_part_in_r²SCAN_eV": -0.55}], "in_r²SCAN": {"bader_charge_without_and_with_the_hole_e": [-1.28, -1.21], "species'_gain_of_bader_electrons_with_the_hole": 0.13, "range_of_the_like_atoms'_initial-state_shifts_from_this_one_eV": [0.0, 0.23], "correction_for_the_hole's_images_already_included_eV": 2.26}}, {"line": "C 1s", "atom": "C5", "which_is": "C in C11H24N3Zr, bonded to H, 2 C and Zr", "atoms_like_it_with_itself": 5, "bond_lengths_ang": {"H": [1.08], "C": [1.41, 1.42], "Zr": [2.53]}, "height_over_the_clean_face's_outermost_heavy_atom_ang": 2.9, "binding_energy_eV": {"r²SCAN": 290.37, "HSE06": 290.49, "PBEsol": 290.4}, "shifts": [{"from": "free ZrCp(NMe2)3's C bonded to H, 2 C and Zr", "eV": {"r²SCAN": 0.54, "HSE06": 0.54, "PBEsol": 0.5}, "initial-state_part_in_r²SCAN_eV": 1.08, "final-state_part_in_r²SCAN_eV": -0.54}], "in_r²SCAN": {"bader_charge_without_and_with_the_hole_e": [-0.22, -1.27], "species'_gain_of_bader_electrons_with_the_hole": 0.09, "range_of_the_like_atoms'_initial-state_shifts_from_this_one_eV": [-0.03, 0.02], "correction_for_the_hole's_images_already_included_eV": 2.33}}, {"line": "O 1s", "atom": "O6", "which_is": "surface O bonded to Si, and to Zr of the species", "atoms_like_it_with_itself": 1, "bond_lengths_ang": {"Si": [1.59], "species Zr": [2.06]}, "height_over_the_clean_face's_outermost_heavy_atom_ang": 0.1, "binding_energy_eV": {"r²SCAN": 536.13, "HSE06": 536.09, "PBEsol": 536.18}, "shifts": [{"from": "the substrate's own line", "eV": {"r²SCAN": -1.84, "HSE06": -1.86, "PBEsol": -1.76}, "initial-state_part_in_r²SCAN_eV": -1.04, "final-state_part_in_r²SCAN_eV": -0.8}], "in_r²SCAN": {"bader_charge_without_and_with_the_hole_e": [-1.51, -0.86], "correction_for_the_hole's_images_already_included_eV": 2.17}}], "agreement_of_the_functionals": {"shifts_whose_sign_they_agree_on": 6, "shifts_whose_sign_they_disagree_on": 0, "their_mean_span": "0.10 eV, or 9% of the shifts' mean size"}, "clean_face's_top_atoms'_binding_energies_in_r²SCAN_eV": ["O bonded to H and Si, 0.3 Å deep: 538.52", "O bonded to 2 Si, 1.3 Å deep: 538.13", "O bonded to 2 Si, 1.9 Å deep: 538.04", "O bonded to 2 Si, 2.9 Å deep: 537.98"], "structure": {"about": "In Å, with z along the outward normal. The atoms with lines are numbered, and the rest of the species and the slab's nearest atoms follow.", "cell_ang": [[12.857, 0.0, 0.0], [-2.052, 12.692, 0.0], [0.0, 0.0, 24.0]], "atoms": ["Zr1 0.00 0.00 0.00", "N2 1.84 1.60 -0.53", "C3 2.98 0.89 -1.14", "N4 -0.90 -1.97 -0.37", "C5 -1.01 2.20 0.75", "O6 -0.17 0.30 -2.03", "H 1.44 2.18 -1.27", "C -0.49 1.60 1.93", "C -1.24 0.43 2.19", "C -2.21 0.30 1.17", "C -2.07 1.39 0.29", "H 0.34 1.96 2.52", "H -1.08 -0.27 3.00", "H -2.93 -0.50 1.10", "H -2.64 1.57 -0.61", "H -0.66 3.10 0.29", "C 2.14 -1.81 0.41", "N 1.39 -0.88 1.23", "C 1.80 -0.95 2.61", "H 3.23 -1.67 0.48", "H 1.93 -2.86 0.66", "H 1.89 -1.69 -0.66", "H 2.88 -0.76 2.72", "H 1.61 -1.95 3.03", "H 1.26 -0.22 3.21", "C 2.35 2.49 0.53", "H 3.72 1.59 -1.53", "H 3.46 0.27 -0.38", "H 2.63 0.26 -1.96", "H 2.69 1.88 1.37", "H 3.20 3.09 0.17", "H 1.57 3.17 0.87", "C -1.01 -2.93 0.72", "C -2.11 -2.04 -1.17", "H -1.11 -3.95 0.33", "H -1.90 -2.74 1.34", "H -0.14 -2.88 1.37", "H -2.30 -3.06 -1.52", "H -3.01 -1.76 -0.59", "H -2.01 -1.39 -2.03", "Si -0.10 0.99 -3.46", "H -0.08 -2.78 -1.61", "H 9.03 -0.38 -1.80", "O 1.11 2.09 -3.46", "H 8.85 2.37 -2.21", "H 2.58 -3.36 -2.02", "O 9.70 -1.98 -4.04", "O 3.43 -2.92 -2.12", "O 2.32 -1.30 -3.91", "O 5.45 3.18 -2.47", "O 8.92 0.16 -2.58", "O 0.14 -0.09 -4.66", "O -1.48 1.77 -3.85", "O 3.65 2.17 -4.15", "O 0.32 -3.39 -2.32", "O 11.12 -4.13 -4.01", "O 8.66 3.32 -2.18", "Si 8.84 -0.62 -4.02", "Si 5.21 2.53 -3.95", "Si 9.66 -3.56 -4.38", "O 4.89 -1.17 -3.42", "O 8.57 -4.33 -3.45", "Si 3.62 -2.18 -3.54", "H 6.37 3.20 -2.17"]}, "run_times": ["the ground state of a slab in VASP, in PBEsol and then r²SCAN and then HSE06, with its answer to a field (150 atoms): 2,543 s on 16 vCPUs (AMD EPYC).", "a core hole of a slab in VASP, in PBEsol and then r²SCAN and then HSE06, 6 runs (150 atoms): 870 to 1,446 s each on 16 vCPUs (AMD EPYC, Intel Xeon)."]}